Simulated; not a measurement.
{"formula": "Au2S", "space_group": "Cmcm", "property": "refractive index and optical absorption", "method": {"name": "r²SCAN by independent particles, moved to HSE06's gap, without excitons, local fields, phonons or spin–orbit coupling", "program": "dft", "known_error": "In our tests on 54 crystals with direct gaps over 1.2 eV, it missed the refractive index measured below the gap by 3% on average, while Abbe numbers were about a quarter too high, and absorption near the edge was often only half the measured."}, "notes": ["If p, d or f levels of Au form a band edge, spin–orbit coupling mixes them, which can brighten a weak or forbidden transition, though not one that parity forbids, and can shrink the spread between polarisations."], "caution": "Some of these results are doubtful; see the notes after them.", "structure": {"cell": {"a": 4.496, "b": 8.749, "c": 7.28}, "sites": [["Au", "4a", 0, 0, 0], ["Au", "4c", 0, 0.2606, 0.25], ["S", "4c", 0, 0.8361, 0.25]], "relaxed_in": "r²SCAN", "starting_structure": "a calculated one from the Alexandria database"}, "values": {"refractive_index_at_long_wavelengths": 3.13, "electronic_permittivity": 9.77, "refractive_index_at_589_nm": 3.59, "refractive_index_at_589_nm_by_polarisation": {"along a": 3.61, "along b": 3.71, "along c": 3.49}, "birefringence_at_long_wavelengths": 0.315, "birefringence_at_589_nm": 0.222, "abbe_number": null, "onset_of_direct_absorption_at_1_per_μm_eV": 1.13, "onset_above_band_gap_eV": 0.18, "onset_of_direct_absorption_at_10_per_μm_eV": 2.2, "direct_absorption_at_589_nm_per_μm": 9.0, "efficiency_of_an_ideal_solar_cell_0.5_μm_thick_by_direct_absorption_percent": 25.6}, "ground_state": {"method": "r²SCAN", "program": "dft", "energy_above_hull_meV_per_atom": 78, "magnetic_order": "none"}, "notes_on_the_results": {"notes": ["Every transition is moved up by 0.43 eV, which makes the least direct gap 1.12 eV, as in HSE06. The band gap in HSE06 is 0.95 eV, and without phonons nothing is absorbed between the two.", "The transition across r²SCAN's least direct gap, at Γ, is weak: its Kane energy 2|p|²/m is 0.55 eV, as a mean over polarisations (0.00 along a, 1.6 along b and 0.00 along c). The first transition at that point whose mean Kane energy is 1 eV or more lies 0.74 eV higher.", "Some polarisation reaches 1 per μm at 1.12 eV, and at 1.86 eV all of them do, a spread of 0.74 eV. By axis, it is first reached at 1.78 eV along a, 1.12 eV along b and 1.86 eV along c.", "Up to 8 eV, the mean ε₂, smoothed by 0.1 eV, has peaks of 14 at 3.5 eV and 8.0 at 5.7 eV.", "Light of 589 nm lies above the direct gap, so the index there is the real part of a complex one, which we haven't tested and which can change fast with the wavelength. The mean index rises by 0.0468 from 656 to 486 nm, for an Abbe number of 55.5, which doesn't count, since the crystal absorbs at or near those wavelengths.", "Sunlight (AM1.5G) offers 51.2 mA/cm² above the band gap of 0.95 eV, of which a film 500 nm thick on a mirror, with no reflection at its front, absorbs 42.5 by direct transitions. With only the radiative loss of a perfect absorber with that gap, a film's efficiency would be 25.6%.", "Spin–orbit coupling, which is left out, narrows the least direct gap by 0.10 eV, and may move the onsets by as much.", "The onsets share the error of HSE06's gap. In our tests on 27 semiconductors to which it gave under 1 eV, HSE06 missed the measured gap by 0.2 eV on average.", "The remaining notes are on the crystal's structure and ground state.", "The crystal lies 78 meV per atom above another structure of this formula, a measured one (COD 1510461) in space group Pn-3m.", "In r²SCAN, a gap as narrow as this crystal's is often half the real one, or less."]}, "run_times": {"this_property": ["HSE06 single point with band energies (6 atoms, 108 k-points, bands at 2 k-points): 18 s on 16 vCPUs (AMD EPYC).", "r²SCAN single point with independent-particle optics (6 atoms, 240 k-points, 120-point k-mesh for the optics, 71 bands, k·p interpolation between the k-points): 38 s on 4 vCPUs (AMD EPYC).", "r²SCAN single point with independent-particle optics (6 atoms, 240 k-points, 1 k-point for the optics, 10 empty bands): 12 s on 4 vCPUs (AMD EPYC).", "Together these used 8.1 vCPU-minutes."]}}